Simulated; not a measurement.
{"formula": "MnNiRhSn", "space_group": "I-4m2", "property": "magnetic ground state among collinear orders", "method": {"name": "r²SCAN", "program": "dft", "known_error": "On metals of V to Ni other than oxides and halides in our tests, it told rightly whether a magnet has a net moment or is an antiferromagnet in 82 of 96, made strong magnets' net moments 14% too large on average, and gave moments to 13 of 22 that have no magnetic order. Its competing phases and elements may have used any of our builds. Put on one zero, their energies agreed within 0.13 meV per atom in nine of ten, but about one magnetic run in fifty ended in another state."}, "notes": ["The moments are spins alone, and a site's is that within a sphere whose radius is about 0.4 of its atom's shortest bond.", "The values with spin–orbit coupling rest on a further run, with no atom moved and the spins started along c. All the others leave it out.", "The polarisation is averaged over about 0.1 eV.", "Moments that are too large can reverse the polarisation's sign, as they do in iron.", "In our tests r²SCAN made most magnetic metals' net moments too large, a few by over half. A weak moment can be several times too large, and even a large one may not be real."], "caution": "Some of these results are doubtful; see the notes after them.", "structure": {"cell": {"a": 4.149, "c": 6.783}, "sites": [["Mn", "2a", 0, 0, 0], ["Ni", "2c", 0, 0.5, 0.25], ["Rh", "2d", 0, 0.5, 0.75], ["Sn", "2b", 0, 0, 0.5]], "relaxed_in": "r²SCAN", "starting_structure": "a calculated one from the Alexandria database"}, "values": {"magnetic_order": "ferromagnetic", "kind_of_order_is_decided_in_this_method": true, "net_moment_μB_per_formula_unit": 4.79, "magnetisation_T": 0.96, "site_moments_μB": {"Mn": 3.91, "Ni": 0.55, "Rh": 0.37}, "spin_polarisation_at_fermi_level_percent": 15, "with_spin_orbit": {"sizes_of_spin_moments_μB": {"Mn": 3.91, "Ni": 0.55, "Rh": 0.36}, "net_spin_moment_μB_per_formula_unit": 4.78}, "without_it_on_the_same_k_points": {"sizes_of_spin_moments_μB": {"Mn": 3.91, "Ni": 0.55, "Rh": 0.37}, "net_spin_moment_μB_per_formula_unit": 4.78}, "list_of_orders": [{"order": "parallel spins", "energy_meV_per_magnetic_atom": 0}, {"order": "spins opposed in none of the Mn–Mn pairs at 4.14 Å, half at 4.49 Å and all at 6.79 Å", "energy_meV_per_magnetic_atom": 25}, {"order": "spins opposed in half of the Mn–Mn pairs at 4.14 Å, half at 4.49 Å and all at 6.79 Å", "energy_meV_per_magnetic_atom": 57}, {"order": "spins opposed in all of the Mn–Mn pairs at 4.14 Å, half at 4.49 Å and all at 6.79 Å", "energy_meV_per_magnetic_atom": 57}]}, "measured": ["Measured on RhNiMnSn (L2_1 Heusler, Fm-3m): saturation moment per atom 1.01 μB."], "ground_state": {"method": "r²SCAN", "program": "dft", "energy_above_hull_meV_per_atom": 37}, "notes_on_the_results": {"notes": ["By their coarse meshes of k-points, the list's energies can be several meV off.", "This is the lowest state found from eight collinear starts. The list's distances and energies, per Mn or Ni atom, are from rougher runs with fewer k-points, on the structure relaxed from parallel spins. With the two compared states relaxed and with the full k-points, the best other state of short period (spins opposed in half of the pairs at 4.14 Å, half at 4.49 Å and all at 6.79 Å) lies 55 meV per Mn or Ni atom higher. An order that turns over less often, as with two layers up and two down, or unevenly, as with one spin in four, lies closer to parallel spins, at +22 meV per Mn or Ni atom with the full k-points, but isn't counted as the best other state. The list leaves out further states, from +64 up."]}}